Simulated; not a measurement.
{"step": "Zn(C2H5)2* → Zn(C2H5)* + C2H5*", "covered_by": "C2H5*, 5 in the cell, or 4.8 a nm²", "face": "Ir(111)", "about": "Part of a network of reactions for the thermal atomic layer deposition of Ir on itself. The slab was cut from the crystal at rev-vdW-DF2's lattice (a = 3.859 Å), and is 11.1 Å thick, with its lowest 67% of atoms held. In rev-vdW-DF2's tests of this slab with Cl, CO and an adatom, a finer k-mesh than the energies' moved an energy of adsorption by up to 0.02 eV (1.0%), a wider cell (where the site was the same) by 0.05 eV (2.3%), and more held layers by 0.06 eV (2.9%), where the percentages are of those energies' mean size.", "method": "Plane-wave PAW DFT in our DFT code. rev-vdW-DF2 made the structures and vibrations, from starts that learned potentials proposed, and r²SCAN+rVV10, optB88-vdW and RPBE are single points on those structures. optB88-vdW is close kin to rev-vdW-DF2, so their agreement shows little. RPBE has no dispersion, so it binds large fragments too weakly, to the slab and to each other. A star marks what is adsorbed. Energies are electronic, with no zero-point energy unless they say so. PET-MAD ran with D3 dispersion. The slab is Ir96, with its lowest 64 atoms held, in a cell of 1.03 nm² by 30 Å, with a dipole correction. Its k-mesh is 2×2 shifted for structures and 3×3 shifted for energies, which are extrapolated from a Gaussian smearing of 0.2 eV. Each energy had a search for lower electronic states. rev-vdW-DF2's also tested for a magnet, and the other methods have spin only where it found one. In a bond or a structure the slab's atoms are marked (s) and the layer's (l), and z is from the slab's highest atom under the layer alone. Atoms count as bonded within 1.22 times the sum of their covalent radii plus 0.1 Å, and hollows of different stacking aren't told apart. Wavenumbers are with the slab held still, so by the reduced mass the stretch of a bond to one of its atoms is too low, by up to about half where that atom is much the lighter. The layer is held still too, so the stretch of a heavy atom's bond to one of its light atoms can be several times too low. The layer's copies are spectators, and whatever the equation names is added to them. Every structure has that same count, which stay whole on the slab but are arranged anew, and its energy is taken against the layer alone, as its own search arranged it, which needn't be the lowest way. What is added can squeeze the spectators into the rest of a small cell, which can cost more than on a wide face at this coverage. Only a metal atom that is added, bare or in a complex, may bond to spectators, and not if one of its ligands is their like. Any other bond to one counts as another species, and so as another step. Whether such a layer would form, or last at a process's temperature, isn't tested here. Each reactant and product is at its lowest found, in a cell of its own with the whole layer. But Zn(C2H5)2* was sought by landing the free molecule, so a lower form may lie behind a barrier. A path may pass through such a form, and the values still count from the given one.", "the_layer_alone_in_rev-vdW-DF2": {"copies_by_their_bonds": {"C to 1 Ir": 5}}, "search": "The learned potential PET-MAD began 18 scans and 40 guesses with the bonds half made, tried tops in 80 further arrangements of the spectators, and refined the lowest. DFT tried 3 of its lowest paths, and a lower one may exist. Moves between sites, of the spectators too, are taken to be faster than the step.", "known_errors": ["Against 15 barriers of small molecules on Ru, Rh, Ir and NiAl, derived from measurements (three are those of functionals that match molecular beams, one of them RPBE), the mean absolute error was 0.41 eV (46% of the mean size) in rev-vdW-DF2, 0.50 (55%) in r²SCAN+rVV10, 0.35 (39%) in optB88-vdW and 0.16 (18%) in RPBE. On average rev-vdW-DF2 put the 7 from the gas 0.56 eV (77%) too low, the 5 splittings on the surface 0.29 eV (31%) too low and the 3 recombinations 0.28 eV (22%) too high. In rev-vdW-DF2, 29 differences between them of over 0.2 eV (0.87 on average) were 58% off, and 86% had the right sign. So rev-vdW-DF2 missed our pass mark (0.2 eV and 25%, with differences under 50% off and 85% right in sign). RPBE met it. Trends between faces are barely tested. No measured case had a halogen, a precursor or a large ligand, or was on Mo or a silicide.", "In all 26 whole reactions that were checked against tabulated enthalpies (of metal halides, carbonyls and RuO₄), all four methods put the way from the gaseous precursor to the film too far uphill, by a mean 1.6 to 1.9 eV a molecule (47% to 57% of the mean size). Their spread doesn't show this error, and how it's shared among the steps is unknown.", "That check is of clean faces. Among spectators only two values were checked, water's binding among O on Ru and CO's barrier to burning among O on Rh (with 0.44 of a layer, against the measured 0.5), and the mean absolute error was 0.18 eV (20% of the mean size) in rev-vdW-DF2, 0.33 (37%) in r²SCAN+rVV10, 0.18 (21%) in optB88-vdW and 0.27 (30%) in RPBE. These are too few for a pass.", "A lower arrangement may exist. A fragment that is no step's reactant has seldom had such a start.", "Of 161 random states and tops on covered faces, a search twice as long from another seed found one lower by over 0.1 eV for 29 (18%), by 1.12 eV at most, and only a higher one for 25. It found one for 1 of the 2 that had none.", "In 14 random cases with no spin in the narrower cells, VASP's r²SCAN+rVV10 gave the saddles' heights over their two ends within 0.008 eV of this program's on average (1.0% of their mean size), and 0.04 eV at worst."], "outcome": "The top is a saddle that was converged on DFT's forces, with a negative curvature along its mode. DFT relaxations from its two sides gave the structures before and after it. Those could stop at 0.05 eV/Å, so either may be a shelf and no true minimum.", "top_above_the_reactants_eV": {"covered": {"rev-vdW-DF2": 0.07, "r²SCAN+rVV10": 0.02, "optB88-vdW": 0.08, "RPBE": 0.16, "range": "0.14 eV, of values near zero (0.06 eV without RPBE)"}, "clean": {"rev-vdW-DF2": 0.03, "r²SCAN+rVV10": 0.11, "optB88-vdW": 0.01, "RPBE": 0.03}}, "top_above_the_free_molecule_eV": {"covered": {"rev-vdW-DF2": -0.55, "r²SCAN+rVV10": -0.93, "optB88-vdW": -0.66, "RPBE": 1.4, "range": "2.33 eV, 263% of their mean size (0.38 eV without RPBE)", "signs": "differ, but only by RPBE's"}, "clean": {"rev-vdW-DF2": -1.84, "r²SCAN+rVV10": -2.41, "optB88-vdW": -1.8, "RPBE": -0.01}}, "rise_of_the_top_from_the_clean_face_eV": {"rev-vdW-DF2": 1.28, "r²SCAN+rVV10": 1.48, "optB88-vdW": 1.14, "RPBE": 1.42, "range": "0.34 eV, 26% of their mean size (0.34 eV without RPBE)", "signs": "agree"}, "entrance": "PET-MAD pressed the molecule through the layer onto the slab and lifted it off in several ways, and DFT relaxed only the highest point of the lowest one or two, with the height of its centre held and springs that keep its bonds from stretching far, which can raise it. A point whose layer then moved by over 0.8 Å is passed over, so the easiest way in may be lower. It lay 6.1 Å from the slab, and at -0.09 eV against the free molecule in rev-vdW-DF2. So no clear barrier over the gas was seen, but the potential may hide one further in.", "rates": {"about": "By transition-state theory, at kT/h over the highest in free energy of the top and the two sides, with no tunnelling, diffusion or count of equivalent paths. Where two fragments meet, a constant is per site, and is to be multiplied by both coverages. The adsorbate's atoms vibrate harmonically on a rigid slab, with imaginary modes and those under 50 cm⁻¹ raised to that, which understates the entropy of what is loosely bound. They leave out the layer's own vibrations and the entropy of its arrangements. The products apart have no energy here, so no rise to them is counted.", "°C": [200, 300, 400], "forward": {"rev-vdW-DF2_zero_point_change_to_the_top_eV": 0.0, "rev-vdW-DF2_prefactor_over_the_top_at_300_°C_per_s": "1.9e+12", "log10_rate_constant_per_s": {"rev-vdW-DF2": [11.6, 11.7, 11.8], "r²SCAN+rVV10": [12.1, 12.2, 12.2], "optB88-vdW": [11.4, 11.6, 11.7], "RPBE": [10.7, 10.9, 11.2], "range": [1.4, 1.3, 1.0], "range_without_RPBE": [0.7, 0.6, 0.5]}}, "from_the_gas": {"about": "Of an ideal gas that is trapped at every collision, and then either leaves or takes this step, on 15 sites a nm². It assumes a free way to where the path begins, which may be a ready hole in the layer, so the real chance may be orders of magnitude lower.", "collisions_per_site_and_s_at_10_Pa": [7300.0, 6600.0, 6100.0], "log10_chance_per_collision_if_the_way_in_is_free": {"rev-vdW-DF2": [-0.5, -1.2, -1.8], "r²SCAN+rVV10": [0.0, 0.0, 0.0], "optB88-vdW": [-0.1, -0.4, -1.0], "RPBE": [-21.2, -18.4, -16.4], "range": [21.2, 18.4, 16.4], "range_without_RPBE": [0.5, 1.2, 1.8]}}}, "in_rev-vdW-DF2": {"apart": {"Zn(C2H5)2*": "Zn to 2 Ir"}, "along_the_path": {"before": {"eV_against_the_top_on_the_structures_mesh": -0.06, "parting_Zn1–C9_Å": 2.09, "bonded": "Zn to 2 Ir"}, "top": {"eV_against_the_top_on_the_structures_mesh": 0.0, "parting_Zn1–C9_Å": 2.17, "bonded": "Zn to 3 Ir"}, "after": {"eV_against_the_top_on_the_structures_mesh": -0.59, "parting_Zn1–C9_Å": 3.44, "bonded": "Zn to 3 Ir; C to 1 Ir"}}, "at_the_top": {"bonds_to_the_slab_Å": {"Zn1–Ir(s)": [2.58, 2.64, 2.91]}, "own_bonds_Å": {"Zn1–C2": 2.01, "C2–C5": 1.53, "Zn1–C9": 2.17, "C9–C12": 1.52}, "bader_charge_e": 0.18, "bader_charges_e": {"Zn1": 0.65, "C2": -0.25, "C5": 0.04, "C9": -0.24, "C12": 0.03}, "work_function_eV": {"the_layer_alone": 4.57, "with_it": 4.48}, "wavenumbers_cm-1": "39i 63 81 102 119 128 136 151 193 198 214 232 242 329 455 546 604 877 894 902 928 947 986 1069 1111 1192 1210 1346 1361 1374 1400 1423 1435 1442 1448 2893 2912 2932 2944 2967 2993 3002 3007 3009 3045", "to_the_nearest_spectators_Å": ["H10–H(l) 2.08", "H10–H(l) 2.10", "H4–H(l) 2.16"], "structure_Å": "Zn1 0.00 0.00 2.06; C2 0.03 -1.22 3.67; H3 0.97 -0.94 4.18; H4 0.17 -2.24 3.29; C5 -1.14 -1.15 4.64; H6 -0.94 -1.73 5.55; H7 -2.07 -1.55 4.20; H8 -1.37 -0.12 4.97; C9 -0.25 2.07 2.66; H10 -1.34 1.94 2.73; H11 -0.07 2.99 2.09; C12 0.40 2.15 4.04; H13 0.16 1.29 4.68; H14 1.50 2.24 4.00; H15 0.03 3.06 4.55; Ir(s) -1.09 -0.93 -0.16; Ir(s) 1.65 -0.90 -0.16; Ir(s) 0.27 1.47 -0.04; H(l) -3.03 0.76 2.96; H(l) -3.29 2.47 2.18; H(l) -1.73 -2.84 2.45"}}, "notes": ["In RPBE the reactant lies above the free molecule at this structure, so barriers and rates from that state mean little there."], "doubts": ["Some of these results are doubtful; see the notes after them."], "notes_on_the_results": {"doubts": ["On PET-MAD 6 of 56 starts of Zn(C2H5)2* broke up, so it may split where it reaches the slab, as most of those starts put it in a ready hole in the layer. Its state is only the lowest that stayed whole.", "In rev-vdW-DF2 1 of 4 starts of Zn(C2H5)2* on the clean face didn't stay as they were. The lowest of those became Zn(C2H5)* + C2H5*, 0.65 eV below the given state, which may be short-lived.", "On PET-MAD 100 of 112 starts of Zn(C2H5)2* on the clean face broke up, so it may split as it lands. Its state is only the lowest that stayed whole."]}, "run_times": ["a search for a fragment's layers with the learned potential PET-MAD (173 atoms): 4,921 s on 16 vCPUs (AMD EPYC).", "anneals by molecular dynamics, and relaxations with a learned potential, and not DFT (131 atoms): 108 s on one shared H100.", "relaxations with a learned potential, and not DFT (131 atoms): 2 s on one shared H100.", "rev-vdW-DF2 relaxation of a slab in our DFT code, 4 runs (131 atoms): 89 to 139 s each on 16 vCPUs (AMD EPYC).", "rev-vdW-DF2 single point on a slab in our DFT code, with a search for lower electronic states, 4 runs (131 to 146 atoms): 96 to 1,113 s each on 16 vCPUs (AMD EPYC, Intel Xeon).", "a search for a fragment's poses with the learned potential PET-MAD (111 atoms): 2,425 s on 16 vCPUs (Intel Xeon).", "a search for a step's saddles with the learned potential PET-MAD, 2 runs (111 to 146 atoms): 2,481 to 3,638 s each on 16 vCPUs (AMD EPYC, Intel Xeon).", "a search for a fragment's poses among spectators with the learned potential PET-MAD (146 atoms): 1,656 s on 16 vCPUs (Intel Xeon).", "rev-vdW-DF2 search for a saddle and its ends in our DFT code, with the learned potential PET-MAD choosing the steps (146 atoms): 1,587 s on 16 vCPUs (Intel Xeon).", "r²SCAN+rVV10 single point on a slab in our DFT code, with a search for lower electronic states, 2 runs (131 to 146 atoms): 310 to 881 s each on 16 vCPUs (AMD EPYC, Intel Xeon).", "optB88-vdW single point on a slab in our DFT code, with a search for lower electronic states, 2 runs (131 to 146 atoms): 111 to 197 s each on 16 vCPUs (AMD EPYC, Intel Xeon).", "RPBE single point on a slab in our DFT code, with a search for lower electronic states, 2 runs (131 to 146 atoms): 85 to 113 s each on 16 vCPUs (AMD EPYC, Intel Xeon).", "rev-vdW-DF2 force constants of an adsorbate by finite differences in our DFT code, 3 runs (146 atoms): 933 to 1,807 s each on 16 vCPUs (AMD EPYC, Intel Xeon)."]}